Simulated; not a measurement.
{"film": "amorphous In–Zn oxide (In:Zn = 1:5)", "defect": "an oxygen vacancy", "series": "Oxygen vacancies in amorphous In–Zn oxide (In:Zn = 1:5), from site to site", "method": "Plane-wave PAW DFT in our DFT code, at the one k-point (¼, ¼, ¼) and at the film's own fixed lattice. r²SCAN found the structures, with the middle of a smooth cutoff at 330 eV in the searches and then at 540 eV. HSE06, DD-PBE0 and HISS are single points at those structures, at 510 eV. DD-PBE0 has 1/ε∞ = 0.253 of exact exchange, by the film's calculated ε∞, and HISS is a double range-separated hybrid. An even number of electrons was relaxed without spin, and then tested for a lower magnetic state in r²SCAN, but in the hybrids only at saddles with a narrow gap. \"HSE06, relaxed\" is no single point, but has each structure converged again in HSE06. At each charge DFT relaxed starting structures about the site, and for a full shell that stayed there a learned potential proposed more. The lowest form at the site was taken, which needn't be the lowest in the cell. Where hops were searched, it then settled, step by step, into any lower minimum that it reaches with its electrons kept, either over less than 0.2 eV or, if that minimum is no hop away, by a way no higher than its lowest hop. Values are for the settled form unless they say otherwise. A vacancy lies at that O site of the perfect film which is left over when all O are matched to those by the least movement, so it can move while trapped electrons stay on some of the same metals. An ionised one often settles at another site, and its main level then includes that move. Annealing, which wasn't done, would let an ionised one find lower sites and the glass close up further about it, and so raise its levels. A formation energy has the Fermi level at the conduction edge, counts O from ½O₂ and H from ½H₂ at rest, and has Kumagai and Oba's correction for a charge's images. A level (q/q′) is the Fermi level at which those charges tie. Levels are counted from the same method's conduction edge in the perfect cell, with its atoms at rest, so a negative one is in the gap and a positive one in the band. That edge is at Γ, from a 2×2×2 mesh. Electrons that spread over more than a quarter of the atoms are the band's, and give no value. Atoms' shares and charges, lengths and harmonic wavenumbers are r²SCAN's. A free energy adds the ideal gas and three modes for each atom that comes or goes, and no other change in the film's vibrations or edges. To see whether the glass itself had relaxed, each full shell's form was undone, with any missing O put back in the best of up to 25 holes. A form one hop away wasn't, and may include such a gain. It's the end of one of the lowest few hops, and others may end lower. In, Ga and Zn count as bonded to O within 2.65, 2.35 and 2.5 Å, and to H within 2.45, 2.2 and 2.25. A bond to O is broken or made if it passes that by 0.15 Å on both sides. Coordinates are in Å from the O, the vacant site, the H or the middle of two H.", "film's_making": "The film is modelled by 6 cubic, periodic and stoichiometric cells of 150 atoms, with no surface and no hydrogen of their own. A learned potential cooled each from a melt, at 30 K/ps from 1,900 to 700 K, at no pressure. Most compositions were cooled more slowly, but those like this one then tend to crystallise. 2 more of this film's cells were dropped for beginning to crystallise. r²SCAN relaxed the cells to zero pressure, though a cube keeps a shear stress of about 1 GPa, and aged them: it put a vacancy (neutral, and +2) or a proton at each O, or a hydride beside each metal atom, relaxed, undid that and relaxed again, and kept any form that was over 0.04 eV lower with no O–O or metal–metal bond. A wider search can still find lower ones. A sputtered or ALD film isn't made so, and its structure may differ.", "known_errors": "At 34 sites r²SCAN's search was repeated with twice the effort and another seed. Of their 60 forms, 49 kept their energy within 0.05 eV. Seven came out lower, by up to 0.4 eV (about 30% of r²SCAN's gap), and four higher, by up to 0.75. Forms in five compositions were relaxed again in cells eight times as large, in r²SCAN at the lower cutoff and with no new search. Some bare vacancies then gave their electrons to the band, and fell by 0.4 to 1.5 eV (30% of r²SCAN's gap or more), so the small cell can hold forms that a film wouldn't. They were all three neutral ones whose filled level lay within 0.3 eV of the conduction edge, three of 13 from there to 0.7, and seven of nine at +1 within 0.6, but none of 13 deeper forms. With electrons kept at the defect, 39 levels moved by 0.05 eV (root mean square; 4% of that gap), and 81 formation energies by 0.06, but 20 others, in which more than five atoms move over 0.5 Å, by 0.18 (15%). At the same structures, 16 r²SCAN levels differed in VASP by 0.04 eV, and 40 formation energies by 0.07 (root mean squares; 3 and 5% of the gap). From each method's conduction edge, 29 levels lay on average 0.57 eV higher in r²SCAN than in the RPA with G₀W₀'s edge, and 0.40 higher in HSE06 (19 and 14% of G₀W₀'s gap). DD-PBE0's and HISS's differed from the RPA's by 2 and 5% of it (root mean squares), though their gaps are 17% wider. Where the ionised vacancy barely stays at its site, how far it settles depends on the search. ", "lab_check": "We found no measured thermodynamic level or formation energy of this defect in an amorphous film, so those and their trends with composition are unchecked. In crystalline ZnO, each method makes the vacancy deep, with no stable +1 charge, as is observed. Its filled level's depth there was 32% (1.0 eV) less than its absorption peak's energy in HSE06, which misses our bar of 0.8 eV, and 9 to 11% less in DD-PBE0 and HISS. With no bar set, 53 neutral vacancies' filled levels in amorphous InGaZnO₄ were compared with the mean optical depths of states in two sorts of transistor, which were put down to vacancies only by comparison with DFT. On average HSE06's were 17 and 31% too shallow, DD-PBE0's 36 and 13% too deep, and HISS's within 15%. HSE06's gap of amorphous InGaZnO₄ is 21% under measured ones, and DD-PBE0's and HISS's are 8 to 9% over.", "cell": {"atoms": "In12 Zn60 O78", "side_Å": 12.22, "film's_density_g/cm³": 5.92}, "site": "cell 6, site 72 (In2Zn2), an O that was chosen at random, apart from its cell's others, but its defect then led to a lower form of the cell, in which it needn't be a typical one", "that_O_in_the_perfect_film": {"its_metals_(and_how_many_O_each_has)": "Zn at 1.97 Å (4 O), Zn at 2.03 Å (4 O), In at 2.09 Å (5 O), In at 2.33 Å (6 O)", "Bader_charge_e": -1.28, "electron's_potential_energy_over_the_mean_at_O_eV": 0.05, "atoms_within_3.5_Å_xyz": "O 0.00 0.00 0.00; Zn -1.77 0.45 0.75; Zn 0.73 1.86 0.37; In 1.49 -1.39 0.49; In -0.71 -0.96 -2.00; O 0.70 -2.41 -1.25; O -1.31 2.39 0.83; O 0.39 2.55 -1.47; O -1.87 0.75 -2.26; O -1.46 0.21 2.71; O -2.02 -2.21 -0.91; O 1.54 -1.14 2.64; O 1.15 -0.35 -3.07; O 2.54 1.87 1.00; Zn -0.43 -1.44 2.95; Zn -1.59 2.75 -1.17; O -0.97 -2.79 1.75; Zn -0.42 -3.42 0.08; O 3.25 -1.02 -0.56"}, "cell's_gap_eV": {"r²SCAN": 1.03, "HSE06": 2.14, "DD-PBE0": 2.86, "HISS": 3.03, "HSE06, relaxed": 2.19}, "calculated_static_permittivity_in_the_correction": 12.1, "charges": [{"charge": "+2", "starting_structures": "29, of which 4 went to another place or bonding", "film's_change": {"furthest_move": "O by 1.73 Å", "move_over_0.5_Å": "6 O, 4 Zn and 1 In", "bonds_broken": "2 In–O and 11 Zn–O", "bonds_made": "2 In–O and 5 Zn–O"}, "atoms_within_3.5_Å_xyz": "O 1.60 0.73 0.09; In 1.71 -1.30 0.45; Zn -2.06 0.58 0.58; O -1.89 0.62 -1.37; In -0.85 -1.08 -1.99; Zn 0.68 2.31 0.64; O 0.64 -2.30 -1.09; O -1.31 2.34 1.04; O -1.61 -0.01 2.47; O -2.01 -2.20 -0.55; O 0.32 2.79 -1.31; O 1.05 -0.34 -2.92; Zn -0.46 -1.50 2.78; O 1.49 -1.13 2.61; In 1.51 1.61 -2.46; Zn -1.61 2.90 -1.07; Zn -0.34 -3.48 0.15", "formation_energy_eV": {"r²SCAN": 2.87, "HSE06": 3.08, "DD-PBE0": 3.73, "HISS": 4.05}, "of_which_the_images'_correction_in_r²SCAN_eV": 0.55, "a_lower_form_one_hop_away": {"hop": "the vacancy moves", "barrier_in_r²SCAN_eV": 0.21, "formation_energy_eV": {"r²SCAN": 2.5, "HSE06": 2.71, "DD-PBE0": 3.36, "HISS": 3.85}}}, {"charge": "+1", "starting_structures": "6, of which 3 gave electrons to the conduction band", "trapped_electrons": {"of_the_highest_filled_level": "In with 4 O has 27% (and gains 0.51 e), Zn with 4 O has 4% (and gains 0.04 e)", "closest_of_those_metals": "In–Zn at 3.77 Å, against 3.75 in the perfect film"}, "film's_change": {"furthest_move": "Zn by 0.84 Å", "move_over_0.5_Å": "5 Zn and 2 O", "bonds_broken": "5 Zn–O", "bonds_made": "4 Zn–O"}, "trapped_electrons'_Kohn–Sham_level_eV": {"r²SCAN": -0.46, "HSE06": -1.03, "DD-PBE0": -1.7, "HISS": -1.55, "HSE06, relaxed": -1.07}, "formation_energy_eV": {"r²SCAN": 3.56, "HSE06": 3.58, "DD-PBE0": 3.92, "HISS": 4.43, "HSE06, relaxed": 3.6}, "of_which_the_images'_correction_in_r²SCAN_eV": 0.13}, {"charge": "0", "starting_structures": "35, of which 6 gave electrons to the conduction band", "trapped_electrons": {"of_the_highest_filled_level": "In with 3 O has 25% (and gains 0.94 e), Zn with 4 O has 5% (and gains 0.07 e)", "closest_of_those_metals": "In–Zn at 2.96 Å, against 3.34 in the perfect film"}, "film's_change": {"furthest_move": "Zn by 0.87 Å", "move_over_0.5_Å": "4 Zn, 1 In and 2 O", "bonds_broken": "1 In–O and 7 Zn–O", "bonds_made": "3 Zn–O"}, "atoms_within_3.5_Å_xyz": "In 1.30 -0.64 0.40; Zn -1.86 0.26 0.63; In -0.85 -1.07 -2.06; Zn 0.78 2.26 0.70; O 0.60 -2.30 -1.11; O -1.39 2.18 0.81; O -2.07 -1.84 -0.45; O 0.36 2.59 -1.25; O -1.87 0.77 -2.14; O -1.51 0.05 2.61; O 1.09 -0.33 -2.93; O 1.63 -1.10 2.62; Zn -0.31 -1.40 3.01; O 3.19 -0.93 -0.54; Zn -1.64 2.74 -1.12; Zn 0.28 -3.41 0.49; In 1.49 1.67 -2.67", "trapped_electrons'_Kohn–Sham_level_eV": {"r²SCAN": -0.47, "HSE06": -1.09, "DD-PBE0": -1.77, "HISS": -1.58, "HSE06, relaxed": -1.16}, "formation_energy_eV": {"r²SCAN": 3.43, "HSE06": 3.15, "DD-PBE0": 3.17, "HISS": 3.63, "HSE06, relaxed": 3.14}, "a_lower_form_one_hop_away": {"hop": "the vacancy moves", "barrier_in_r²SCAN_eV": 1.21, "formation_energy_eV": {"r²SCAN": 2.97, "HSE06": 2.7, "DD-PBE0": 2.72, "HISS": 3.01, "HSE06, relaxed": 2.69}}}], "level_(+2/0)_from_the_conduction_edge_eV": {"r²SCAN": 0.28, "HSE06": 0.03, "DD-PBE0": -0.28, "HISS": -0.21}, "that_level_with_the_lower_forms_one_hop_away_eV": {"r²SCAN": 0.24, "HSE06": 0.0, "DD-PBE0": -0.32, "HISS": -0.42}, "stable_charge_at_the_conduction_edge,_before_any_hop": {"r²SCAN": "+2", "HSE06": "+2", "DD-PBE0": "0", "HISS": "0"}, "those_methods_agree_on_it": false, "levels_with_every_charge_at_the_chosen_site_eV": {"(+2/+1)": {"r²SCAN": 0.69, "HSE06": 0.5, "DD-PBE0": 0.19, "HISS": 0.38}, "(+1/0)": {"r²SCAN": -0.13, "HSE06": -0.43, "DD-PBE0": -0.75, "HISS": -0.8, "HSE06, relaxed": -0.46}}, "correlation_energy_U_there,_the_second_electron's_level_less_the_first's_eV": {"r²SCAN": -0.82, "HSE06": -0.93, "DD-PBE0": -0.95, "HISS": -1.19}, "notes": ["Adding this defect and undoing it lowered the cell by 0.12 eV in r²SCAN, so the search began again from the lower cell, in which the chosen O may have moved, and all values are counted from that.", "At charge +2, relaxing in HSE06 led to another structure, with a move of 0.6 Å, so that has no value.", "At charge +1, in r²SCAN, the highest filled level lies over the conduction edge or within 0.6 eV of it, so in a larger cell the band may take its electrons.", "At charge 0, the film doesn't go back once the defect is undone, but in r²SCAN stays 0.07 eV over where it began.", "In HSE06, the other charge is the stable one after that hop."], "note_on_the_runs": "A run of rough relaxations has up to four, with the time of all and the steps of the longest.", "run_times": ["rough r²SCAN relaxations of a search, in our DFT code, 21 runs (149 to 150 atoms): 28 to 269 s each on 8 vCPUs (AMD EPYC).", "relaxations with a learned potential, and not DFT, 4 runs (149 atoms): 5 to 10 s each on one shared H100.", "rough r²SCAN relaxations of a search, in our DFT code, 66 runs (149 to 150 atoms): 49 to 1,943 s each on 4 vCPUs (AMD EPYC, Intel Xeon).", "r²SCAN relaxation and single point, in our DFT code, 7 runs (149 to 150 atoms): 115 to 580 s each on 8 vCPUs (AMD EPYC, Intel Xeon).", "single points in HSE06, DD-PBE0, HISS, with the search for lower states, in our DFT code, 4 runs (149 to 150 atoms): 44 to 110 s each on one H100.", "HSE06 relaxation and single point, in our DFT code, 4 runs (149 to 150 atoms): 21 to 57 s each on one H100.", "the molecule O₂ in each method, in our DFT code (2 atoms): 44 s on one H200.", "r²SCAN force constants by finite differences, in our DFT code (150 atoms): 153 s on 8 vCPUs (AMD EPYC).", "single points in r²SCAN, HSE06, DD-PBE0, HISS, with the search for lower states, in our DFT code (150 atoms): 120 s on one H100.", "single points in HSE06, with the search for lower states, in our DFT code (150 atoms): 39 s on one H100."]}